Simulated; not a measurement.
{"formula": "CuGa8", "space_group": "I4/mmm", "property": "electric field gradients and quadrupole couplings", "method": {"name": "r²SCAN", "program": "dft", "known_error": "In our tests on 74 crystals, 83 quadrupole couplings of various elements lay typically 10% from the measured ones, and within 25% four times in five, though small ones can be far off."}, "caution": "Some of these results are doubtful; see the notes after them.", "values": {"sites": null}, "structure": {"cell": {"a": 8.652, "c": 4.014}, "sites": [["Cu", "2a", 0, 0, 0], ["Ga", "8h", 0.3408, 0.3408, 0], ["Ga", "8i", 0.3252, 0, 0]], "relaxed_in": "r²SCAN", "starting_structure": "a guess, made by putting other elements into a known structure and scaling its cell"}, "ground_state": {"method": "r²SCAN", "program": "dft", "energy_above_hull_meV_per_atom": 161, "magnetic_order": "none"}, "notes_on_the_results": {"notes": ["The gradients are for atoms at rest. Vzz is the tensor's principal value of largest size, in 10²¹ V/m², and η its asymmetry. C_Q is the size of eQVzz/h, for ⁶³Cu, which has spin 3/2 and Q = −220 mb (Stone, IAEA, INDC(NDS)-0833, 2021). A site's number counts its element's sites in the structure's order. None is given as a value, since a gradient at Cu didn't settle.", "The gradient at Cu didn't settle, since its Vzz of about −0.17 changes by 0.05 on a coarser mesh of k-points.", "Vzz at other sites: Ga1 +0.40, Ga2 +0.93.", "At another element's site that isn't called unsure, a coarser mesh of k-points may change the gradient by up to a quarter, or by 0.04 × 10²¹ V/m² where it is small."]}, "run_times": {"this_property": ["r²SCAN single point with electric field gradients (9 atoms, 2,560 k-points): 14 s on 16 vCPUs (AMD EPYC).", "r²SCAN single point with electric field gradients (9 atoms, 1,296 k-points): 26 s on 4 vCPUs (AMD EPYC).", "Together these used 5.5 vCPU-minutes."]}}